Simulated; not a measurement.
{"formula": "Si", "space_group": "Fd-3m", "property": "point defect", "of": {"defect": "interstitial Al"}, "method": {"name": "HSE06 supercell at one k-point, with the atoms relaxed from where r²SCAN left them after a search in PBEsol, and corrected for its size, with r²SCAN's changes of energy in a larger supercell of 128 atoms", "program": "VASP 6.6.1, with our DFT code for the band gap and the permittivities, our DFT code for the step to the valence-band top, and pydefect 0.10.1 for the correction", "known_error": "This sort of defect wasn't checked systematically, but donors' levels deeper than 0.1 eV were 0.3 eV from measured ones on average, and anion vacancies' 0.5 eV; those tests had no larger supercell and no relaxation in the hybrid. This method failed a later check on impurities of many sorts, though it would have passed without the cases in Ge. It missed 11 of 52 measured levels, and we allowed at most a fifth. With each missed one put at a band edge, it was off by 17% of the gap on average, and a guess of mid-gap by 24%. That leaves out 54 more, which it hadn't settled or hadn't been run for. Of the 33 in hosts other than Ge it missed 2, and was off by 9%, against that guess's 24%. Any check of this hybrid's levels against measurement, here or in the notes, used r²SCAN's step from the supercell's highest filled level to the valence-band top. None was repeated with the hybrid's own step, which is used here. That step is calculated in our DFT code, and is taken to be the same in VASP."}, "notes": ["Charges from +3 to +1 were calculated, in a supercell of 54 atoms whose images lie 11.5 Å apart. There, at one mean-value k-point, away from Γ, VASP relaxed five defect structures with PBEsol, and then, with r²SCAN, the best at each charge that the defect held. A relaxation stops, often at its first step in the second functional, once it is predicted to gain under 4 meV more in the first or 8 meV in the second, and that gain is counted. One that runs out of steps may have up to 50 meV left. The size correction (after Kumagai and Oba) uses a static permittivity of 11.7.", "Each charge's spin was chosen at a k-point that splits degenerate levels, and in PBEsol unless another came close there, so a higher one may be the true one. Only its likeliest places were calculated, so a lower one may have been missed. Only the nearest neighbours are listed, so longer bonds may be left out.", "A shallow level's depth isn't the hybrid's own, since the model takes its mass and permittivity from the study in r²SCAN."], "caution": "Some of these results are doubtful; see the notes after them.", "structure": {"origin_choice": 2, "cell": {"a": 5.444}, "sites": [["Si", "8a", 0.125, 0.125, 0.125]], "relaxed_in": "r²SCAN", "starting_structure": "a measured one from the Crystallography Open Database"}, "values": {"host_band_gap_eV": 1.15, "stable_charges": [2, 1, 0], "further_charges_may_be_stable": true, "transition_levels": [{"charges": "+2/+1", "above_valence_band_eV": 0.21, "below_conduction_band_eV": 0.94}, {"charges": "+1/0", "above_valence_band_eV": 1.12, "below_conduction_band_eV": 0.03, "kind": "shallow donor"}], "capture_of_a_carrier": {"charge_before": 2, "captures": "electron", "zero_phonon_line_eV": 0.94, "relaxation_energy_eV": 0.03, "mean_phonon_energy_meV": null, "huang_rhys_factor": null, "classical_barrier_to_nonradiative_capture_eV": null, "emission_peak_if_radiative_eV": 0.91, "emission_width_at_300_K_eV": 0.09}}, "measured": ["Measured on Si (Fd-3m): defect level above the valence band 0.17 eV (for Al, interstitial Al, tetrahedral site, double donor (+/++), approximate, DLTS and EPR).", "Measured on Si (Fd-3m): defect level above the valence band 0.17 eV (for Al, interstitial Al, double donor, second donor level (+/++)).", "Measured on Si (Fd-3m): defect level above the valence band 0.17 eV (for Al, donor, interstitial, after irradiation)."], "ground_state": {"method": "r²SCAN", "program": "our DFT code", "energy_above_hull_meV_per_atom": 0, "magnetic_order": "none"}, "notes_on_the_results": {"notes": ["VASP then relaxed the perfect cell and three of the defect's structures in HSE06, on the same lattice. The perfect cell's atoms hardly moved. The valence-band top is the perfect cell's highest level, moved by HSE06's own step from its k-point to the true top, and the gap of 1.1 eV is HSE06's by our DFT code. The step from the perfect cell's highest filled level to the valence-band top is 0.23 eV, by two HSE06 runs in our DFT code on r²SCAN's structures: the perfect supercell at its one k-point, and the crystal's own cell on a k-mesh. Having only one k-point shifts that level, usually downwards through the exact exchange, and counting the step from it cancels that error.", "The study in r²SCAN doesn't give +2 as a stable charge. In the hybrid, our test of the orbitals doesn't show the last carriers there to be the band's own. They may still lie largely on the host's atoms, so that charge is less sure.", "With r²SCAN, VASP also relaxed the states that are stable or nearly so in a larger supercell, of 128 atoms whose images lie 15.4 Å apart, and corrected them likewise. That changed their energies by −0.03 eV at +2 and +0.01 eV at +1. HSE06 wasn't run in that cell, and its energies at those charges are given the same changes.", "As the Fermi level rises through the gap, the defect's charge goes from +2 to +1, then 0. (+2/+1) lies 0.21 eV above the valence-band top and 0.94 eV below the conduction-band bottom. (+1/0) is shallow: no supercell had that charge, and a hydrogen-like model with a calculated band mass of 0.28 free-electron masses binds it by roughly 0.028 eV. No negative state was found to be stable in the gap.", "At a charge of +2, with one unpaired electron and 38% of the atoms' spin on one Al, it has 10 Si at 2.47 to 2.78 Å. At a charge of +1, it has 10 Si at 2.47 to 2.78 Å.", "The defect's own relaxation in HSE06 gained 0.01 eV at +3, 0.00 eV at +2 and 0.00 eV at +1.", "At a charge of +2 the defect can capture an electron from the conduction-band bottom, which frees 0.94 eV. The atoms then move, by 0.6 amu^½ Å in mass-weighted distance, and give 0.03 eV to phonons, so the emission peaks at 0.91 eV. They relax too little within the cell for the phonons' energy to be told from noise, but by a classical estimate the band is 0.09 eV wide at half its height at 300 K. As it came, that energy is 44 meV, for a Huang–Rhys factor of 0.6, which is only for information. The two states' parabolas cross 7.7 eV up, which is the classical barrier to capture without light. Any error in HSE06's gap passes into these energies. With so little relaxation the barrier can't be told from noise either. In our one test, HSE06 put the emission of C in GaN 0.6 eV too low.", "No run was made at a charge of 0, so a deeper state there isn't ruled out. No run was made at a negative charge, since the search stops where PBEsol shows no level of the defect's own for more electrons, so such a state isn't ruled out. That near the valence-band top, and at so high a charge, (+2/+1) may not lie in the gap at all, given the error of the correction for the cell's size.", "The remaining notes are on the crystal's structure and ground state.", "At its size, the gap in r²SCAN is typically 20 to 40% too narrow, by our tests, and can be under half the real one."]}, "run_times": {"this_property": ["Our DFT code, r²SCAN single point (2 atoms, 6×6×6 k-mesh): 5 s on 4 vCPUs (Intel Xeon).", "Our DFT code, HSE06 single point with band energies (2 atoms, 7×7×7 k-mesh, bands at 3 k-points): 4 s on 16 vCPUs (Intel Xeon).", "Our DFT code, r²SCAN single point with band energies (2 atoms, 432 k-points, bands at 4 k-points): 5 s on 4 vCPUs (Intel Xeon).", "Our DFT code, r²SCAN DFPT Γ-point phonons, permittivity and Born charges with their ground state (2 atoms, 7×7×7 k-mesh, 12×12×12 k-mesh for the density and further k-points of its own for the field's response): 14 s on 4 vCPUs (Intel Xeon).", "pydefect, finite-size charge corrections, 15 runs: 1 to 5 s each on 4 vCPUs (AMD EPYC), summing to 40 s.", "Our DFT code, HSE06 single point of the perfect supercell for the step to the valence-band top (54 atoms, 1 k-point): 28 s on 16 vCPUs (Intel Xeon).", "Our DFT code, HSE06 single point with band edges for the step to the valence-band top (2 atoms, 576 k-points): 12 s on 16 vCPUs (Intel Xeon).", "Its runs, timed or not, include those on the perfect crystal, and the semilocal search for the defect's structures."]}}